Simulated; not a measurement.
{"formula": "NiS", "space_group": "P6_3/m", "property": "Bader charges", "method": {"name": "r²SCAN, with Bader's analysis of the density", "program": "our DFT code", "known_error": "In our tests on over 100 crystals, our DFT code's and VASP's mean charges of an element differed by 0.01 e in the median, and by about 0.3 e at most, in perchlorates, where our DFT code's match a calculation with all the electrons."}, "notes": ["A Bader charge is not an oxidation state: in a salt it's usually smaller, and in an alloy it also counts how the atoms share the space.", "Our own script averages the atoms' charges, and gives any maximum of the density on a bond between two like atoms of a non-metal or metalloid to those atoms.", "Electrons between the atoms, as in an electride, count as an atom's unless the density has a maximum there."], "values": {"mean_charges_e": {"Ni": 0.55, "S": -0.55}, "mean_basin_volumes_Å3": {"Ni": 12.0, "S": 22.7}}, "structure": {"cell": {"a": 8.347, "c": 3.616}, "sites": [["Ni", "6h", 0.0465, 0.423, 0.25], ["S", "6h", 0.1126, 0.7084, 0.25]], "relaxed_in": "r²SCAN", "starting_structure": "a calculated one from the Alexandria database"}, "ground_state": {"method": "r²SCAN", "program": "our DFT code", "energy_above_hull_meV_per_atom": 54, "magnetic_order": "none"}, "notes_on_the_results": {"notes": ["The basins leave out 5% of the cell, where the density is under 0.001 electrons per bohr³.", "The remaining notes are on the crystal's structure and ground state.", "The crystal lies 54 meV per atom above another structure of this formula, a measured one (COD 9009240) in space group P6_3/mmc."]}, "run_times": {"this_property": ["Our DFT code, r²SCAN single point with Bader charges (12 atoms, 504 k-points): 38 s on 4 vCPUs (AMD EPYC)."]}}